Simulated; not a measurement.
{"formula": "LiGdRhSb", "space_group": "F-43m", "property": "band gap", "method": {"name": "HSE06, without phonons or spin–orbit coupling, but for the values that name the coupling", "program": "dft", "known_error": "In our tests on 13 compounds of Ru, Rh or Os without moments, to which it gave under 2.3 eV, HSE06's gap was always wider than the measured one, by 0.35 eV on average."}, "notes": ["Whether the gap is direct is judged in the zone of the magnetic cell, which is twice as large as the crystal's primitive cell and folds its bands.", "That is with the moments along c, and is only an estimate, since a magnet's band edges may be other states in the two methods.", "The remaining notes are on the crystal's structure and ground state.", "r²SCAN can choose the wrong magnetic order, or give one to a crystal that really has none."], "values": {"band_gap_eV": 1.03, "gap_type": "indirect", "least_direct_gap_eV": 1.31, "band_gap_with_spin_orbit_eV": 1.02}, "structure": {"cell": {"a": 6.657}, "sites": [["Li", "4a", 0, 0, 0], ["Gd", "4c", 0.25, 0.25, 0.25], ["Rh", "4b", 0.5, 0.5, 0.5], ["Sb", "4d", 0.75, 0.75, 0.75]], "relaxed_in": "r²SCAN", "starting_structure": "a calculated one from the Alexandria database"}, "ground_state": {"method": "r²SCAN", "program": "dft", "energy_above_hull_meV_per_atom": 46, "band_gap_eV": 0.84, "band_gap_with_spin_orbit_eV": 0.83, "magnetic_order": "antiferromagnetic"}, "notes_on_the_results": {"notes": ["The gap with spin–orbit coupling is HSE06's, less the 0.01 eV that the coupling takes from the gap in r²SCAN on this structure."]}, "run_times": {"this_property": ["HSE06 single point with band energies (8 atoms, 49 k-points, bands at 8 k-points, spin-polarised): 48 s on 16 vCPUs (Intel Xeon).", "PBEsol+U single point (8 atoms, 25 k-points, spin-polarised): 8 s on 4 vCPUs (Intel Xeon).", "HSE06 single point (8 atoms, 49 k-points, spin-polarised): 18 s on 16 vCPUs (Intel Xeon).", "Together these used 18 vCPU-minutes."]}}